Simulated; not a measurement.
{"formula": "Rb2FeSnBr6", "space_group": "Immm", "property": "band gap", "method": {"name": "HSE06, without phonons or spin–orbit coupling, but for the values that name the coupling", "program": "dft", "known_error": "In our tests on 44 magnetic insulators of 3d metals, HSE06 missed the measured gap, mostly an edge of absorption, by 0.7 eV on average, and was usually too wide."}, "notes": ["Whether the gap is direct is judged in the zone of the magnetic cell, which is twice as large as the crystal's primitive cell and folds its bands.", "Excitations within a partly filled d shell can absorb light far below this gap.", "That is with the moments along c, and is only an estimate, since a magnet's band edges may be other states in the two methods.", "The remaining notes are on the crystal's structure and ground state.", "r²SCAN+U+rVV10 can choose the wrong magnetic order, or give one to a crystal that really has none.", "With a U, an order of the d orbitals can distort a crystal far more than it really does."], "structure": {"cell": {"a": 7.734, "b": 7.787, "c": 11.026}, "sites": [["Rb", "4i", 0, 0, 0.2491], ["Fe", "2b", 0, 0.5, 0.5], ["Sn", "2d", 0.5, 0, 0.5], ["Br", "4j", 0.5, 0, 0.2387], ["Br", "8n", 0.2627, 0.2374, 0]], "relaxed_in": "r²SCAN+U+rVV10 (U = 2.5 eV on Fe)", "starting_structure": "a calculated one from the Alexandria database"}, "values": {"band_gap_eV": 2.6, "gap_type": "indirect", "least_direct_gap_eV": 2.72, "band_gap_with_spin_orbit_eV": 2.57, "sizes_of_the_largest_moments_within_atomic_spheres_μB": {"Fe": 3.6}}, "ground_state": {"method": "r²SCAN+U+rVV10", "program": "dft", "energy_above_hull_meV_per_atom": 52, "band_gap_eV": 2.05, "band_gap_with_spin_orbit_eV": 2.02, "magnetic_order": "antiferromagnetic"}, "notes_on_the_results": {"notes": ["The gap with spin–orbit coupling is HSE06's, less the 0.03 eV that the coupling takes from the gap in r²SCAN+U+rVV10 on this structure.", "The remaining notes are on the crystal's structure and ground state.", "The crystal's structure is within 0.1 Å of space group Fm-3m.", "The crystal's relaxation began in space group Fm-3m with 10 atoms in the primitive cell, and didn't keep that symmetry."]}, "run_times": {"this_property": ["HSE06 single point with band energies (20 atoms, 15 k-points, bands at 7 k-points, spin-polarised): 57 s on 32 vCPUs (Intel Xeon)."]}}